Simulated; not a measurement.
{"formula": "Sr2Pd5In3", "space_group": "Ibam", "property": "electric field gradients and quadrupole couplings", "method": {"name": "r²SCAN", "program": "our DFT code", "known_error": "In our tests on 74 crystals, 83 quadrupole couplings of various elements lay typically 10% from the measured ones, and within 25% four times in five, though small ones can be far off."}, "notes": ["The gradients are for atoms at rest. Vzz is the tensor's principal value of largest size. A coupling is the size of eQVzz/h, for the isotope's tabulated quadrupole moment Q (Stone, IAEA, INDC(NDS)-0833, 2021). A site's number counts its element's sites in the structure's order.", "Spin–orbit coupling is left out, which can move the gradients at and beside In. In our tests it moved some heavy elements' by next to nothing, and Bi's in Bi₂Se₃ by over half."], "caution": "Some of these results are doubtful; see the notes after them.", "structure": {"cell": {"a": 10.999, "b": 13.133, "c": 6.188}, "sites": [["Sr", "8j", 0.2354, 0.1275, 0], ["Pd", "4a", 0, 0, 0.25], ["Pd", "8g", 0, 0.2877, 0.25], ["Pd", "8j", 0.1635, 0.3909, 0], ["In", "4b", 0.5, 0, 0.25], ["In", "8j", 0.0979, 0.8573, 0]], "relaxed_in": "r²SCAN", "starting_structure": "a calculated one from the Alexandria database"}, "values": {"sites": {"Sr": {"Vzz_1e21_V_per_m2": -0.77, "asymmetry": 0.96, "isotope": "87Sr", "quadrupole_coupling_size_MHz": 5.65, "highest_NQR_line_MHz": 0.866}, "Pd1": {"Vzz_1e21_V_per_m2": -5.9, "asymmetry": 0.67, "isotope": "105Pd", "quadrupole_coupling_size_MHz": 94.2, "highest_NQR_line_MHz": 26.3}, "Pd2": {"Vzz_1e21_V_per_m2": -5.19, "asymmetry": 0.79, "isotope": "105Pd", "quadrupole_coupling_size_MHz": 82.9, "highest_NQR_line_MHz": 22.7}, "Pd3": {"Vzz_1e21_V_per_m2": -5.73, "asymmetry": 0.19, "isotope": "105Pd", "quadrupole_coupling_size_MHz": 91.5, "highest_NQR_line_MHz": 27.2}, "In1": {"Vzz_1e21_V_per_m2": -8.07, "asymmetry": 0.57, "Vzz_axis": "along b (towards a neighbouring Pd)", "isotope": "115In", "quadrupole_coupling_size_MHz": 151, "highest_NQR_line_MHz": 24.4}, "In2": {"Vzz_1e21_V_per_m2": 7.09, "asymmetry": 0.49, "Vzz_axis": "along c", "isotope": "115In", "quadrupole_coupling_size_MHz": 132, "highest_NQR_line_MHz": 21.6}}}, "ground_state": {"method": "r²SCAN", "program": "our DFT code", "energy_above_hull_meV_per_atom": 82, "magnetic_order": "none"}, "notes_on_the_results": {"notes": ["By Löwdin's projections, In1's p orbital along the axis of Vzz holds 0.74 electrons, and the two across it 0.66 each on average; In2's p orbital along the axis of Vzz holds 0.65 electrons, and the two across it 0.75 each on average. These counts move charge from anions to cations, so they compare only between sites with like neighbours, and to about 0.03 electron. In our tests an imbalance of under 0.2 electron followed the gradient poorly.", "The gradient at Pd1, Pd2 and Pd3 is what is left of large parts that cancel. In our repeats of gradients over 0.3 × 10²¹ V/m² that passed our other checks, our DFT code's and VASP's sizes differed by over a quarter at 3 of 36 sites of Pd and 12 of 55 of Pt.", "At Sr, Pd1, Pd2 and Pd3, a coarser mesh of k-points may change the gradient by up to a quarter, or by 0.04 × 10²¹ V/m² where it is small.", "Where the asymmetry is near 1, Vzz's sign and axis say little."]}, "run_times": {"this_property": ["Our DFT code, r²SCAN single point with electric field gradients, 2 runs (20 atoms): 30 s (256 k-points) and 56 s (432 k-points) on 16 vCPUs (Intel Xeon).", "Our DFT code, r²SCAN single point (20 atoms, 256 k-points): 66 s on 16 vCPUs (Intel Xeon).", "Together these used 41 vCPU-minutes."]}}